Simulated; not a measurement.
{"formula": "CeBr2Cl", "space_group": "Cmcm", "property": "refractive index and optical absorption", "method": {"name": "r²SCAN+rVV10 by independent particles, moved to HSE06's gap, without excitons, local fields, phonons or spin–orbit coupling", "program": "dft", "known_error": "We have no test on magnets, and in our tests on 54 other crystals with direct gaps over 1.2 eV, it missed the refractive index measured below the gap by 3% on average."}, "notes": ["Spin–orbit coupling, which is left out, splits a partly filled f shell, and may change the gap and this spectrum markedly.", "The onsets share the error of HSE06's gap. We have no test on such magnets, and in our tests on 44 magnetic insulators of 3d metals HSE06 missed the measured gap by 0.7 eV on average.", "The remaining notes are on the crystal's structure and ground state.", "r²SCAN leaves the 4f electron of trivalent Ce at the Fermi level, which can make an insulator a metal. A partly filled 4f shell has several states in r²SCAN, and a calculation can end in one that is up to 0.1 eV per atom above the lowest.", "r²SCAN+rVV10 can choose the wrong magnetic order, or give one to a crystal that really has none."], "caution": "Some of these results are doubtful; see the notes after them.", "structure": {"cell": {"a": 4.114, "b": 12.415, "c": 9.147}, "sites": [["Ce", "4c", 0, 0.2407, 0.25], ["Br", "8f", 0, 0.1402, 0.564], ["Cl", "4c", 0, 0.5904, 0.25]], "relaxed_in": "r²SCAN+rVV10", "starting_structure": "a calculated one from the Open Quantum Materials Database"}, "values": {"refractive_index_at_long_wavelengths": 1.84, "electronic_permittivity": 3.4, "refractive_index_at_589_nm": 1.87, "refractive_index_at_589_nm_by_polarisation": {"along a": 1.9, "along b": 1.81, "along c": 1.9}, "birefringence_at_long_wavelengths": 0.086, "birefringence_at_589_nm": 0.091, "abbe_number": 48, "onset_of_direct_absorption_at_1_per_μm_eV": 4.25, "onset_above_band_gap_eV": 0.04, "onset_of_direct_absorption_at_10_per_μm_eV": 6.5, "direct_absorption_at_589_nm_per_μm": 0, "efficiency_of_an_ideal_solar_cell_0.5_μm_thick_by_direct_absorption_percent": 0.0}, "ground_state": {"method": "r²SCAN+rVV10", "program": "dft", "energy_above_hull_meV_per_atom": 19, "magnetic_order": "antiferromagnetic"}, "notes_on_the_results": {"notes": ["Every transition is moved up by 3.19 eV, which makes the least direct gap 4.23 eV, as in HSE06. That is also its band gap, to within 0.02 eV.", "The transition across r²SCAN+rVV10's least direct gap is forbidden or nearly so: its Kane energy 2|p|²/m is under 0.01 eV. No transition at that point up to 3.0 eV higher has a mean Kane energy of 1 eV.", "Some polarisation reaches 1 per μm at 4.24 eV, and each has done so by 4.98 eV. But they don't all reach it at once until 5.87 eV. By axis, it is first reached at 4.24 eV along a, 4.97 eV along b and 4.25 eV along c.", "Up to 11 eV, the mean ε₂, smoothed by 0.1 eV, has peaks of 0.18 at 5.1 eV and 7.7 at 9.9 eV.", "The shift exceeds the gap that it corrects, so the strength of the absorption near the edge is uncertain. Where that absorption is strong, the index is uncertain too, even at long wavelengths. In a magnet one shift for all transitions is crude, and those within an ion's own shell, which colour many such crystals, are missing. Its magnetic order, with its orbitals, has less symmetry than the given structure, and so adds to any difference between polarisations. Domains, or warmth, would average that part out. Local fields would lower the index and the absorption most for light polarised perpendicular to its layers. In our tests on four layered semiconductors, that index less the one within the layers was 0.2 to 0.6 too high, so a large birefringence may be half the real one, and a small one many times too small or of the wrong sign. r²SCAN+rVV10 misplaces the f levels of Ce, so the transitions from or to them are unreliable.", "The order of its spins splits polarisations that the given structure makes alike, so the spread of the onsets is unsure, and the birefringence may owe something to that order.", "The remaining notes are on the crystal's structure and ground state.", "The crystal lies 19 meV per atom above another structure of this formula, one from OQMD in space group P2_1/m.", "Beside the open 4f shell of trivalent Ce, the gap in r²SCAN+rVV10 usually opens at the 4f levels, and one of this size was typically a third of HSE06's in our tests."]}, "run_times": {"this_property": ["HSE06 single point with band energies (16 atoms, 18 k-points, bands at 6 k-points, spin-polarised): 62 min on 16 vCPUs (Intel Xeon).", "r²SCAN+rVV10 single point with independent-particle optics, 2 runs (16 atoms, 96 k-points, spin-polarised): 7.7 min (1 k-point for the optics, 74 empty bands) and 42 min (131 empty bands, k·p interpolation between the k-points) on 16 vCPUs (Intel Xeon).", "Together these used 30 vCPU-hours."]}}